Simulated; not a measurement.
{"formula": "La2Ni4Sn3Ge", "space_group": "P-4m2", "property": "Mössbauer parameters", "of": {"nucleus": "119Sn"}, "method": {"name": "r²SCAN", "program": "dft", "known_error": "In our tests its isomer shifts missed 27 measured ones by 0.12 mm/s on average, and its splittings were typically a quarter off, and too large for tin(II)."}, "notes": ["The parameters are for atoms at rest. Velocities are for the γ ray of 23.87 keV. The splitting has the sign of eQVzz, for the excited level's tabulated quadrupole moment Q of −132 mb (Stone, IAEA, INDC(NDS)-0833, 2021). A site's number counts its element's sites in the structure's order.", "The isomer shift is against CaSnO₃ or SnO₂, from the density at the nucleus by a straight line that is fitted to the measured shifts of 27 sites. How well it ranks similar crystals hasn't been tested.", "Spin–orbit coupling is left out, which can move the gradients at and beside Sn. In our tests it moved some heavy elements' by next to nothing, and Bi's in Bi₂Se₃ by over half."], "structure": {"cell": {"a": 4.415, "c": 10.041}, "sites": [["La", "2g", 0, 0.5, 0.2492], ["Ni", "1a", 0, 0, 0], ["Ni", "1b", 0.5, 0.5, 0], ["Ni", "2g", 0, 0.5, 0.6175], ["Sn", "1c", 0.5, 0.5, 0.5], ["Sn", "2g", 0, 0.5, 0.8729], ["Ge", "1d", 0, 0, 0.5]], "relaxed_in": "r²SCAN", "starting_structure": "a calculated one from the Alexandria database"}, "values": {"sites": {"Sn1": {"isomer_shift_mm_per_s": 1.76, "quadrupole_splitting_mm_per_s": 1.18, "Vzz_1e21_V_per_m2": -14.3, "asymmetry": 0, "Vzz_axis": "along c"}, "Sn2": {"isomer_shift_mm_per_s": 1.71, "quadrupole_splitting_mm_per_s": -0.21, "Vzz_1e21_V_per_m2": 2.57, "asymmetry": 0.03, "Vzz_axis": "along c (towards a neighbouring Ni)"}}, "mean_isomer_shift_mm_per_s": 1.72}, "ground_state": {"method": "r²SCAN", "program": "dft", "energy_above_hull_meV_per_atom": 33, "magnetic_order": "none"}, "notes_on_the_results": {"notes": ["By Löwdin's projections, Sn1's valence shell holds 1.38 s and 2.87 p electrons, of which the p orbital along the axis of Vzz holds 1.10 electrons, and the two across it 0.89 each on average; Sn2's valence shell holds 1.41 s and 3.12 p electrons, of which the p orbital along the axis of Vzz holds 1.02 electrons, and the two across it 1.05 each on average. These counts move charge from anions to cations, so they compare only between sites with like neighbours, and to about 0.03 electron. In our tests such counts followed large changes of a gradient, but not always those of about 10%. In a few test crystals an s electron was worth about +3.6 mm/s of shift, and a p electron −0.4."]}, "run_times": {"this_property": ["r²SCAN single point with electric field gradients (10 atoms, 2,028 k-points): 43 s on 16 vCPUs (AMD EPYC).", "r²SCAN single point with electric field gradients (10 atoms, 968 k-points): 86 s on 4 vCPUs (AMD EPYC).", "r²SCAN single point (10 atoms, 432 k-points): 58 s on 4 vCPUs (AMD EPYC).", "Together these used 21 vCPU-minutes."]}}